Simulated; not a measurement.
{"formula": "Sr2Pt2Ga", "space_group": "C2/c", "property": "Bader charges", "method": {"name": "r²SCAN, with Bader's analysis of the density", "program": "our DFT code", "known_error": "In our tests on over 100 crystals, our DFT code's and VASP's mean charges of an element differed by 0.01 e in the median, and by about 0.3 e at most, in perchlorates, where our DFT code's match a calculation with all the electrons."}, "notes": ["A Bader charge is not an oxidation state: in a salt it's usually smaller, and in an alloy it also counts how the atoms share the space.", "Our own script averages the atoms' charges, and gives any maximum of the density on a bond between two like atoms of a non-metal or metalloid to those atoms.", "Electrons between the atoms, as in an electride, count as an atom's unless the density has a maximum there.", "The values leave out spin–orbit coupling."], "structure": {"cell": {"a": 10.024, "b": 5.977, "c": 8.005, "beta": 101.7}, "sites": [["Sr", "8f", 0.1497, 0.1331, 0.1482], ["Pt", "8f", 0.129, 0.3681, 0.5032], ["Ga", "4e", 0, 0.6137, 0.25]], "relaxed_in": "r²SCAN", "starting_structure": "a calculated one, made by putting other elements into a structure from the Materials Project or the Crystallography Open Database and relaxing it with the learned potential PET-OMat"}, "values": {"mean_charges_e": {"Sr": 1.34, "Pt": -1.34, "Ga": -0.01}, "mean_basin_volumes_Å3": {"Sr": 19.1, "Pt": 28.8, "Ga": 21.6}}, "ground_state": {"method": "r²SCAN", "program": "our DFT code", "energy_above_hull_meV_per_atom": 0, "magnetic_order": "none"}, "run_times": {"this_property": ["Our DFT code, r²SCAN single point with Bader charges (10 atoms, 405 k-points): 16 s on 16 vCPUs (AMD EPYC)."]}}